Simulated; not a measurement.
{"formula": "Cu3GeS4", "space_group": "Pmn2_1", "property": "optical response and colour of a metal", "method": {"name": "r²SCAN", "program": "dft", "known_error": "In our tests on 21 metals, its reflectance near 633 nm missed the measured one by 4 percentage points in the median, but by 19 to 28 in copper, TiN and AuAl₂, and in an earlier test by 38 in VN."}, "notes": ["The spectrum is that of independent particles, without local fields or spin–orbit coupling. The free electrons' damping isn't calculated, but taken as 0.1 eV. The transitions between bands are smeared by 0.1 eV, and their lifetimes, which would smooth peaks and dips, are left out.", "A reflectance is a flat surface's at normal incidence, and the colour is that of its mirror reflection in daylight. They and ε are means over polarisations. The film is free-standing and has that mean ε, and the sunlight is AM1.5G. The sphere is far smaller than the wavelength, and a value for a range is a mean over photon energy.", "r²SCAN puts the filled d bands of Cu too high, so any transitions from them begin too low, in a true metal by some tenths of an eV.", "The lowest plasmon is taken as the first energy at which ε₁ rises through zero with an ε₂ under 2, or under 5 if that zero is sharp. The strongest peak of energy loss can lie far higher."], "structure": {"cell": {"a": 7.332, "b": 6.379, "c": 6.144}, "sites": [["Cu", "2a", 0, 0.1599, 0], ["Cu", "4b", 0.2498, 0.3309, 0.4996], ["Ge", "2a", 0, 0.8321, 0.5042], ["S", "2a", 0, 0.1634, 0.6318], ["S", "2a", 0, 0.8293, 0.1367], ["S", "4b", 0.2507, 0.3344, 0.1303]], "relaxed_in": "r²SCAN", "starting_structure": "a calculated one from the Open Quantum Materials Database"}, "values": {"unscreened_plasma_energy_of_free_electrons_eV": 2.32, "least_unscreened_plasma_energy_over_polarisations_eV": 2.06, "polarisation_of_plasmon_and_onset": "along c", "lowest_plasmon_eV": 1.2, "interband_onset_eV": null, "width_of_clear_window_above_plasmon_eV": 0.94, "reflectance_percent": {"450 nm": 22, "550 nm": 23, "633 nm": 18, "650 nm": 17}, "permittivity_at_633_nm": {"ε1": 6.1, "ε2": 0.67}, "interband_ε2": {"0.5 eV": 21, "0.75 eV": 12, "1 eV": 4.8, "1.25 eV": 1.2, "1.5 eV": 0.66, "2 eV": 0.7, "3 eV": 3.4, "5 eV": 7.1}, "colour_CIELAB": {"L*": 55, "a*": -6, "b*": -1, "C*": 6}, "sunlight_absorbed_by_an_opaque_piece_percent": 71, "daylight_through_a_10_nm_film_percent": 74, "width_of_hyperbolic_range_eV": 0.01, "absorption_of_a_small_sphere_in_water_um2_per_um3": {"400 to 700 nm": 5.4, "700 to 1350 nm": 14}, "mean_interband_ε2_from_800_to_2500_nm": 6.7}, "ground_state": {"method": "r²SCAN", "program": "dft", "energy_above_hull_meV_per_atom": 8, "magnetic_order": "none"}, "notes_on_the_results": {"notes": ["The free electrons' plasma energy is 2.32 eV (2.3 along a, 2.1 along b and 2.6 along c). The plasmon is given for light polarised along c, where the crystal conducts best. With the transitions between bands, the lowest plasmon lies at 1.20 eV, where that polarisation's ε₁ rises through zero and ε₂, with the free electrons' part, is 1.2. By axis, the lowest plasmons are: 1.36 eV along a, 1.30 eV along b and 1.20 eV along c.", "Up to 8 eV, the mean ε₂ of the transitions between bands has local peaks of 4.8 at 3.3 eV, 9.0 at 4.5 eV and 7.6 at 6.2 eV. For light polarised along c, the ε₂ of the transitions between bands is already over 1 at 0.3 eV, the lowest energy that is looked at, so no onset is given. But it falls under 1 higher up. Counting only energies below 5 eV, it stays there longest from 1.14 eV, and that stretch ends at 2.14 eV. It stays under 1 from the plasmon up to 2.14 eV, which is a clear window of 0.94 eV.", "At 633 nm, depending on the polarisation, it reflects 16% along a, 18% along b and 20% along c, a contrast of 4 points.", "Between 0.5 and 5 eV, a small sphere of it in water absorbs with its most prominent peak at 1.16 eV, where its cross-section for each volume is 35 μm² per μm³ and ε is −2.8 + 2.0i for the polarisation that absorbs most. By 5 eV that cross-section has risen further, to 43. The sphere's plasmon needs ε₁ near −3.5 and a small ε₂.", "From 1.20 eV to 1.36 eV, ε₁ is negative for one polarisation and positive for another. But to count as hyperbolic it has to be larger in size than ε₂ in both, and no such range is 0.05 eV wide. Within that stretch it comes nearest at 1.28 eV, where ε is −1.6 + 1.5i along a, −0.28 + 1.4i along b and 1.1 + 0.92i along c.", "The remaining notes are on the crystal's structure and ground state.", "The crystal lies 8 meV per atom above another structure of this formula, one from Alexandria in space group I-42m."]}, "run_times": {"this_property": ["r²SCAN single point with independent-particle optics (16 atoms, 200 k-points, 100-point k-mesh for the optics, 181 bands, k·p interpolation between the k-points): 3.2 min on 4 vCPUs (Intel Xeon)."]}}